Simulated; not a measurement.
{"material": "amorphous SiO₂/largely crystalline HfO₂ with an oxide layer of 75% Al and 25% Ba", "family": "dipole layers between amorphous silica and largely crystalline hafnia", "design": {"dopant": "Ba", "codopant": "Al", "share": 75}, "added_cations_1e14_per_cm2": {"Al": 5.44, "Ba": 1.81}, "method": "Learned potentials made this structure. NEP89 quenched the two films, and PET-MAD relaxed them, and then, with every mass set to 25 u, melted the middle of the stack at 5000 K, held it at 3200 K for 4.5 ps, cooled it to 1400 K in 9 ps and then to 100 K, and relaxed it. r²SCAN at 500 eV (PAW, Γ point, dipole correction) then relaxed it for up to 12 steps, towards 0.12 eV/Å. Atoms tagged 0 stayed where the potentials put them, and those tagged 2 moved as one body. The undoped stacks' and crystalline oxides' values were calculated beforehand in the DFT code, with the same PAW files. A threshold shift is the vacuum step of a blank, which is the same stack with a layer of HfO₂, less this stack's.", "check_against_measurements": "This method missed its check: for six elements, differences between mean shifts were 0.32 V off, where 0.25 was allowed and predicting no change gives 0.44. That supports a large change's direction, and not its size. The other quantities are unchecked. Measured with Al alone, in other stacks: +40 mV for each 10¹⁴/cm² (Suarez-Segovia et al., IEEE Electron Device Letters), and +0.12 V for 0.56 nm of its oxide (Zheng et al., IEEE Transactions on Electron Devices, 2022). No measured shift was compared for Ba.", "limits": "There is no silicon channel, gate metal or fixed charge, and the layer was put at the interface by hand. The potentials have no explicit long-range electrostatics. PET-MAD's energies favour large dipoles more than r²SCAN's do, so it probably exaggerates differences between layers. The slab's free faces can set its gap. The melt's height is fixed by an assumed volume for each oxide, which the added thickness mostly repeats.", "note": "This is one small glass. Its step scatters from glass to glass by 0.6 to 1.2 V, depending on the layer, so only the mean of many is a prediction. A state's shares are as the DFT code divides it among the atoms, and another division would give other shares.", "zero_of_the_shifts": "The blank only adds HfO₂ to HfO₂, which should shift nothing, yet its vacuum step lies 0.26 ± 0.05 V from that of the stack with no layer, for an unknown cause. So the zero of these shifts is unsure by about that much, and those from the blank were mostly more negative than the measured ones.", "threshold_shift_of_all_cells_V": {"mean": -0.43, "standard_error": 0.08, "cells": 127, "mean_from_the_stack_with_no_layer": -0.165}, "r2SCAN": {"vacuum_step_hafnia_less_silica_eV": -0.457, "slab_gap_eV": 3.931, "highest_filled_state_shares": {"O": 0.93, "Si": 0.0, "Hf": 0.05, "Al": 0.0, "Ba": 0.02}, "lowest_empty_state_shares": {"O": 0.67, "Si": 0.22, "Hf": 0.03, "Al": 0.05, "Ba": 0.03}, "threshold_shift_V": -1.404, "largest_force_left_eV_per_angstrom": 0.117, "dopants": {"Al": {"effective_coordination_number": 4.22, "oxygen_bond_angstrom": 1.792, "share_of_its_oxygens_on_Si": 0.6, "share_of_its_oxygens_on_Hf": 0.4}, "Ba": {"effective_coordination_number": 4.78, "oxygen_bond_angstrom": 2.685, "share_of_its_oxygens_on_Si": 0.36, "share_of_its_oxygens_on_Hf": 0.73}}, "Si_O_Si_bridges": 41, "oxygens_on_one_Si": 14, "O_O_bonds": 0}, "structure_from_the_learned_potentials": {"cell_angstrom": [10.5, 10.5, 29.0], "elements": "O O O O Si O Si O O O O O Si O O Si Si Si O Si Si O O O Si O Si O O Si O O O Si O O O O O Si Si O O Si O O O O O Si Si O O O O O O Si Si O Si O O O Si Si O O Si O O Si O Hf Hf O O O O O O O O O O O O Hf O O Hf Hf O O O Hf Hf O O Hf O Hf Hf O Hf Hf Hf Hf O O Hf O Hf O O O O O O O O O O Hf O O O O Hf Hf Hf Hf O O O O Hf O Hf O O Hf O O Al O Ba O O O Al Al Al O O Al Al O O Ba O O O", "tags": "0100111100100001010001101111000100100000111011001000101111110001101011012121122222111221122212221112111211211122221211112111212221121222222121111111111111111111111", "positions_angstrom": [[7.958, 3.794, 7.814], [6.406, 8.725, 10.155], [5.118, 6.359, 5.514], [9.864, 5.05, 6.264], [2.896, 9.737, 9.68], [0.479, 2.831, 9.607], [2.755, 2.997, 11.601], [5.272, 10.378, 11.861], [9.252, 0.925, 7.966], [0.346, 1.408, 5.833], [6.018, 5.409, 11.072], [6.62, 9.999, 7.828], [1.799, 3.466, 8.777], [5.679, 4.941, 7.603], [5.818, 0.955, 5.655], [2.946, 8.447, 12.542], [1.825, 1.175, 6.51], [6.366, 9.266, 11.695], [1.164, 7.209, 6.721], [4.845, 2.131, 6.206], [5.746, 4.946, 5.97], [8.292, 3.722, 11.046], [6.728, 2.118, 12.291], [1.703, 10.051, 6.516], [0.824, 1.467, 10.41], [5.832, 7.895, 12.472], [0.194, 7.521, 12.378], [7.686, 5.295, 13.011], [5.318, 7.782, 7.844], [0.31, 5.913, 7.295], [3.46, 8.271, 6.169], [2.698, 4.292, 12.558], [8.858, 8.914, 8.995], [5.643, 9.071, 8.777], [3.136, 8.905, 11.035], [2.117, 8.838, 8.595], [7.311, 4.863, 5.506], [4.976, 3.59, 5.454], [1.847, 2.175, 7.798], [2.095, 8.552, 6.996], [9.339, 7.418, 9.648], [1.383, 8.546, 12.887], [7.756, 1.036, 10.088], [9.296, 1.217, 6.336], [0.806, 6.05, 12.776], [2.871, 3.552, 10.011], [4.357, 10.012, 9.095], [9.771, 6.56, 8.321], [8.336, 6.425, 10.501], [6.4, 3.652, 8.287], [5.002, 7.804, 6.244], [8.697, 2.614, 5.76], [0.026, 7.683, 10.755], [8.28, 0.032, 5.787], [10.117, 0.39, 10.437], [1.336, 2.118, 11.844], [4.932, 3.973, 15.192], [8.911, 0.099, 9.323], [7.247, 2.448, 10.789], [3.321, 6.763, 12.391], [6.719, 10.214, 6.191], [3.318, 1.574, 5.932], [5.481, 2.404, 7.716], [10.326, 0.628, 19.928], [9.232, 9.479, 16.481], [8.514, 4.124, 6.318], [2.125, 0.614, 9.939], [6.064, 8.851, 5.566], [7.625, 5.235, 11.404], [9.413, 7.769, 13.232], [1.253, 4.799, 8.028], [2.289, 5.654, 13.252], [6.325, 2.462, 21.722], [8.929, 9.791, 19.385], [7.79, 2.46, 23.115], [2.556, 0.168, 19.201], [10.174, 4.301, 19.919], [1.072, 5.963, 21.726], [1.072, 9.467, 21.722], [1.075, 2.466, 21.732], [9.048, 9.476, 21.524], [3.836, 7.716, 23.481], [7.896, 1.067, 19.314], [2.511, 4.756, 19.459], [9.168, 5.585, 17.411], [6.642, 4.208, 23.544], [3.799, 9.477, 21.526], [1.593, 0.584, 17.622], [5.098, 0.953, 14.619], [3.834, 4.214, 23.492], [5.212, 7.711, 22.016], [7.795, 5.96, 23.114], [4.046, 5.552, 17.345], [1.397, 7.715, 23.534], [9.05, 2.464, 21.533], [5.206, 0.713, 22.014], [8.008, 3.816, 16.86], [2.618, 5.751, 14.809], [7.732, 3.371, 14.903], [10.456, 0.716, 22.017], [5.215, 0.697, 19.942], [7.779, 7.117, 16.822], [4.101, 9.349, 19.291], [6.648, 7.711, 23.54], [4.077, 6.044, 19.25], [6.141, 2.344, 19.191], [7.795, 9.464, 23.111], [2.91, 2.902, 19.574], [2.924, 1.155, 16.164], [4.185, 2.452, 18.144], [2.544, 5.963, 23.111], [6.322, 9.462, 21.726], [2.543, 2.464, 23.119], [9.082, 4.215, 23.488], [6.922, 5.546, 15.962], [1.39, 0.713, 23.543], [5.176, 7.722, 19.968], [7.712, 9.693, 12.484], [1.229, 2.389, 18.558], [7.798, 3.781, 19.02], [9.082, 0.712, 23.489], [9.667, 7.724, 19.634], [7.173, 6.681, 18.633], [8.758, 5.837, 19.457], [6.639, 0.713, 23.54], [9.604, 7.93, 16.173], [3.832, 0.716, 23.488], [1.394, 4.217, 23.546], [10.46, 7.716, 22.012], [9.604, 2.483, 19.218], [3.738, 9.646, 15.809], [10.458, 4.212, 22.02], [5.109, 4.057, 19.921], [9.049, 5.966, 21.528], [9.086, 7.717, 23.482], [3.802, 5.96, 21.528], [2.543, 9.467, 23.11], [3.799, 2.468, 21.534], [5.207, 4.209, 22.019], [7.097, 8.169, 14.935], [6.323, 5.959, 21.729], [4.729, 2.261, 16.139], [2.927, 7.695, 18.897], [7.966, 9.212, 17.532], [5.235, 1.282, 12.856], [4.533, 7.613, 15.735], [1.291, 6.716, 17.214], [5.303, 5.979, 13.923], [9.47, 2.598, 17.212], [3.98, 2.178, 12.106], [4.282, 5.717, 15.627], [5.514, 7.792, 14.292], [6.675, 4.729, 14.39], [6.224, 3.215, 9.817], [2.006, 9.269, 16.542], [8.347, 8.898, 13.924], [5.114, 6.299, 12.182], [9.011, 10.182, 15.027], [6.485, 2.418, 17.169], [9.084, 1.914, 13.528], [10.179, 10.239, 17.564], [3.864, 8.969, 13.744], [4.747, 9.848, 17.45]]}, "structure_after_r2SCAN": {"cell_angstrom": [10.5, 10.5, 29.0], "elements": "O O O O Si O Si O O O O O Si O O Si Si Si O Si Si O O O Si O Si O O Si O O O Si O O O O O Si Si O O Si O O O O O Si Si O O O O O O Si Si O Si O O O Si Si O O Si O O Si O Hf Hf O O O O O O O O O O O O Hf O O Hf Hf O O O Hf Hf O O Hf O Hf Hf O Hf Hf Hf Hf O O Hf O Hf O O O O O O O O O O Hf O O O O Hf Hf Hf Hf O O O O Hf O Hf O O Hf O O Al O Ba O O O Al Al Al O O Al Al O O Ba O O O", "tags": "0100111100100001010001101111000100100000111011001000101111110001101011012121122222111221122212221112111211211122221211112111212221121222222121111111111111111111111", "positions_angstrom": [[7.958, 3.794, 7.814], [6.424, 8.728, 10.125], [5.118, 6.359, 5.514], [9.864, 5.05, 6.264], [2.895, 9.745, 9.67], [0.485, 2.832, 9.609], [2.786, 3.018, 11.584], [5.296, 10.44, 11.788], [9.252, 0.925, 7.966], [0.346, 1.408, 5.833], [5.986, 5.464, 10.985], [6.62, 9.999, 7.828], [1.799, 3.466, 8.777], [5.679, 4.941, 7.603], [5.818, 0.955, 5.655], [2.936, 8.469, 12.518], [1.825, 1.175, 6.51], [6.378, 9.313, 11.645], [1.164, 7.209, 6.721], [4.845, 2.131, 6.206], [5.746, 4.946, 5.97], [8.29, 3.78, 10.992], [6.794, 2.145, 12.279], [1.703, 10.051, 6.516], [0.842, 1.465, 10.403], [5.824, 7.957, 12.418], [0.188, 7.535, 12.351], [7.631, 5.382, 12.933], [5.318, 7.782, 7.844], [0.31, 5.913, 7.295], [3.46, 8.271, 6.169], [2.667, 4.31, 12.533], [8.858, 8.914, 8.995], [5.643, 9.071, 8.777], [3.12, 8.915, 11.012], [2.117, 8.838, 8.595], [7.311, 4.863, 5.506], [4.976, 3.59, 5.454], [1.847, 2.175, 7.798], [2.095, 8.552, 6.996], [9.344, 7.432, 9.636], [1.376, 8.552, 12.875], [7.776, 1.069, 10.056], [9.296, 1.217, 6.336], [0.791, 6.058, 12.735], [2.88, 3.563, 9.994], [4.357, 10.012, 9.095], [9.771, 6.56, 8.321], [8.316, 6.463, 10.457], [6.4, 3.652, 8.287], [5.002, 7.804, 6.244], [8.697, 2.614, 5.76], [0.04, 7.686, 10.727], [8.28, 0.032, 5.787], [10.135, 0.392, 10.429], [1.388, 2.107, 11.825], [4.989, 4.073, 15.116], [8.917, 0.102, 9.328], [7.275, 2.474, 10.772], [3.313, 6.792, 12.339], [6.719, 10.214, 6.191], [3.318, 1.574, 5.932], [5.481, 2.404, 7.716], [10.491, 0.8, 19.747], [9.29, 9.65, 16.348], [8.514, 4.124, 6.318], [2.135, 0.628, 9.899], [6.064, 8.851, 5.566], [7.59, 5.279, 11.336], [9.393, 7.799, 13.174], [1.253, 4.799, 8.028], [2.288, 5.692, 13.2], [6.503, 2.655, 21.56], [9.054, 9.991, 19.238], [7.968, 2.653, 22.953], [2.718, 0.393, 19.077], [10.316, 4.494, 19.746], [1.25, 6.156, 21.564], [1.251, 9.66, 21.56], [1.253, 2.659, 21.57], [9.226, 9.669, 21.362], [4.014, 7.909, 23.319], [8.047, 1.257, 19.178], [2.654, 4.899, 19.404], [9.264, 5.773, 17.259], [6.82, 4.401, 23.382], [3.978, 9.67, 21.364], [1.677, 0.732, 17.527], [5.144, 0.984, 14.562], [4.013, 4.407, 23.33], [5.39, 7.904, 21.854], [7.973, 6.152, 22.952], [4.085, 5.678, 17.254], [1.576, 7.908, 23.372], [9.229, 2.656, 21.371], [5.384, 0.906, 21.852], [8.107, 3.988, 16.748], [2.626, 5.818, 14.748], [7.768, 3.499, 14.806], [10.634, 0.909, 21.855], [5.378, 0.868, 19.79], [7.862, 7.267, 16.698], [4.227, 9.527, 19.166], [6.826, 7.904, 23.378], [4.208, 6.213, 19.143], [6.282, 2.532, 19.071], [7.973, 9.657, 22.949], [3.008, 3.04, 19.449], [3.003, 1.311, 16.083], [4.314, 2.63, 18.03], [2.723, 6.156, 22.949], [6.5, 9.655, 21.564], [2.721, 2.657, 22.958], [9.26, 4.408, 23.326], [6.978, 5.687, 15.87], [1.569, 0.906, 23.381], [5.337, 7.915, 19.806], [7.749, 9.731, 12.367], [1.346, 2.574, 18.404], [7.941, 3.946, 18.868], [9.26, 0.905, 23.327], [9.818, 7.903, 19.449], [7.282, 6.819, 18.507], [8.897, 6.026, 19.318], [6.817, 0.906, 23.378], [9.673, 8.11, 16.023], [4.011, 0.909, 23.326], [1.572, 4.41, 23.384], [10.638, 7.908, 21.85], [9.756, 2.673, 19.054], [3.824, 9.802, 15.712], [10.637, 4.405, 21.858], [5.3, 4.278, 19.768], [9.227, 6.158, 21.366], [9.265, 7.91, 23.32], [3.98, 6.153, 21.366], [2.722, 9.66, 22.948], [3.978, 2.661, 21.372], [5.385, 4.402, 21.857], [7.107, 8.313, 14.842], [6.502, 6.152, 21.567], [4.841, 2.359, 16.07], [3.051, 7.871, 18.823], [8.05, 9.377, 17.412], [5.293, 1.319, 12.815], [4.545, 7.727, 15.664], [1.372, 6.91, 17.164], [5.297, 6.081, 13.876], [9.606, 2.803, 17.031], [4.038, 2.243, 12.089], [4.287, 5.829, 15.546], [5.529, 7.886, 14.235], [6.668, 4.827, 14.34], [6.218, 3.21, 9.811], [2.102, 9.432, 16.482], [8.377, 8.999, 13.833], [5.128, 6.359, 12.134], [9.034, 10.323, 14.883], [6.612, 2.554, 17.054], [9.224, 2.095, 13.533], [10.248, 10.436, 17.394], [3.871, 9.046, 13.67], [4.882, 10.01, 17.31]]}, "run_times": ["melt and quench of 2 cells with the learned potential PET-MAD, 64 runs (163 atoms): 2,420 to 5,878 s each on 4 vCPUs (AMD EPYC, Intel Xeon).", "r²SCAN relaxation, 127 runs (163 atoms): 106 to 1,000 s each on 16 vCPUs (AMD EPYC, Intel Xeon).", "HSE06 single point, 4 runs (163 atoms): 404 to 1,352 s each on 16 vCPUs (AMD EPYC, Intel Xeon)."]}